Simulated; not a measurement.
{"formula": "FrRbAu4P2", "space_group": "I-4m2", "property": "Mössbauer parameters", "of": {"nucleus": "197Au"}, "method": {"name": "r²SCAN+rVV10", "program": "dft", "known_error": "Those of linear gold(I) were 11 to 38% too small, and those of square-planar gold(III) up to 1.9 mm/s off, most of all where the measured one is near zero."}, "notes": ["Spin–orbit coupling is left out, which can move the gradients at and beside Au. In our tests it moved some heavy elements' by next to nothing, and Bi's in Bi₂Se₃ by over half.", "The line was fitted to shifts from −1.47 to +2.45 mm/s, so one outside that range may be further off.", "The remaining notes are on the crystal's structure and ground state.", "Nearly all the compounds of Fr from which the hull is built are copies of like elements' compounds, so a missing competing phase is likelier than usual.", "The gap in r²SCAN+rVV10 is typically 20 to 30% too narrow, by our tests.", "With spin–orbit coupling a gap in r²SCAN+rVV10 is usually too narrow, so it needn't be nearer the real one than the gap without."], "structure": {"cell": {"a": 6.025, "c": 14.221}, "sites": [["Fr", "2a", 0, 0, 0], ["Rb", "2c", 0, 0.5, 0.25], ["Au", "8i", 0.2478, 0, 0.3737], ["P", "2b", 0, 0, 0.5], ["P", "2d", 0, 0.5, 0.75]], "relaxed_in": "r²SCAN+rVV10", "starting_structure": "a guess, made by putting other elements into another crystal's structure, with its cell estimated from like compounds, by learned potentials and a fit to DFT's volumes"}, "values": {"sites": {"Au": {"isomer_shift_mm_per_s": null, "quadrupole_splitting_mm_per_s": -6.69, "Vzz_1e21_V_per_m2": -61.4, "asymmetry": 0.41, "Vzz_axis": "towards a neighbouring P"}}}, "ground_state": {"method": "r²SCAN+rVV10", "program": "dft", "energy_above_hull_meV_per_atom": 16, "magnetic_order": "none"}, "notes_on_the_results": {"notes": ["The parameters are for atoms at rest. Velocities are for the γ ray of 77.3 keV. The splitting has the sign of eQVzz, for the ground level's tabulated quadrupole moment Q of +547 mb (Stone, IAEA, INDC(NDS)-0833, 2021).", "At Au the isomer shift comes out as +4.25 mm/s.", "By Löwdin's projections in the DFT code, Au's d orbitals hold 9.70 electrons, and dxy + dx²−y² − (dxz + dyz)/2 − dz² is +0.22, with z along the axis of Vzz. These counts move charge from anions to cations, so they compare only between sites with like neighbours, and to about 0.03 electron. A positive imbalance makes Vzz more positive, but uneven p orbitals, which aren't counted, often outweigh it.", "The isomer shift is against a source in Pt, from the density at the nucleus by a straight line that is fitted to the measured shifts of 12 sites. It misses those by nearly a fifth of their range, so the shift isn't given as a value."]}, "run_times": {"this_property": ["r²SCAN+rVV10 single point with electric field gradients (8 atoms, 147 k-points): 15 s on 4 vCPUs (Intel Xeon).", "r²SCAN+rVV10 single point (8 atoms, 147 k-points): 59 s on 4 vCPUs (Intel Xeon).", "Together these used 4.9 vCPU-minutes."]}}